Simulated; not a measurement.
{"formula": "KNbS2", "space_group": "P6_3/mmc", "property": "doping limits", "method": {"name": "r²SCAN supercells of the charged native defects, at one k-point, corrected for their size, and set against HSE06's band edges", "program": "VASP 6.6.1, with our DFT code for the band edges and the permittivity, and pydefect 0.10.1 for the correction", "known_error": "Where two crystals' limits differed by 0.75 eV or more, the one with the lower value had reached the higher measured carrier density in 26 of 26 p-type pairs, mostly against three oxides, and 36 of 47 n-type ones, and in wide gaps the limits can be too hopeful by 0.7 eV or more."}, "notes": ["The limits are from vacancies of K, Nb and S; interstitial K, Nb and S; the antisites K on Nb, K on S, Nb on K, Nb on S, S on K and S on Nb. Net charges are in brackets, with any spin. The elements' usual charges are no guide here, so each is taken with its electrons paired at growing charges of both signs, up to one that is too great for it, and beyond 4 only as far as its ions' full charges lead. One that involves only K keeps its usual charge, though. Unpaired electrons are tried where one of those states has a level for them. A listed state needn't be the defect's stable one anywhere in the gap, and at a high charge may include carriers that the host traps beside it. A defect that rebuilds its bonds in a way that wasn't calculated may cost less, which would make a limit too hopeful. The supercell has 72 atoms, and its images lie 10.4 Å apart. There, at one mean-value k-point, away from Γ, VASP relaxed 134 defect structures with PBEsol, and then, with r²SCAN, each defect's best at each charge that it held. A relaxation stops, often at its first step in the second functional, once it is predicted to gain under 4 meV more in the first or 8 meV in the second, and that gain is counted. One that runs out of steps may have up to 50 meV left. The size correction (after Kumagai and Oba) uses a static permittivity of 7.4 to 13.8 by axis.", "A limit is the Fermi level at which the first of these native defects costs nothing, and says nothing of whether a dopant dissolves or is shallow."], "caution": "Some of these results are doubtful; see the notes after them.", "structure": {"cell": {"a": 3.463, "c": 15.542}, "sites": [["K", "2a", 0, 0, 0], ["Nb", "2b", 0, 0, 0.25], ["S", "4f", "1/3", "2/3", 0.1512]], "relaxed_in": "r²SCAN", "starting_structure": "a calculated one from the Materials Project"}, "values": {"host_band_gap_eV": 1.29, "p_type_limit_above_valence_band_eV": -3.21, "n_type_limit_below_conduction_band_eV": 1.51, "growth_for_these_limits": "the best for each doping"}, "ground_state": {"method": "r²SCAN", "program": "our DFT code", "energy_above_hull_meV_per_atom": 0, "magnetic_order": "none"}, "notes_on_the_results": {"notes": ["Aligned by the mean electrostatic potential, HSE06's valence-band top lies 0.22 eV below r²SCAN's, and its conduction-band bottom 0.08 eV above r²SCAN's, whose gap is 0.99 eV with the supercell's settings. The chemical potentials are bounded by the crystal's competing phases, calculated in our DFT code with r²SCAN at 0 K. Any lower form of its own formula is ignored.", "p-type limit: −3.21 eV, counted from the valence-band top into the gap, and so inside the band. Only with the Fermi level there would Nb on K (+, spin 3/2) cost nothing. This is in the growth that favours p-type doping most, with chemical potentials, counted from the elements at 0 K, of −0.88 eV for K, −0.33 eV for Nb and −2.18 eV for S, in equilibrium with solid KNb₆S₈ from the Materials Project and solid K₃NbS₄ from the Materials Project.", "In that growth, with the Fermi level at the valence-band top, the formation energies, in the order in which the donors would pin it, are 3.21 eV for Nb on K (+, spin 3/2), 4.51 eV for interstitial K (+), 5.21 eV for K on S (+), 5.41 eV for Nb on S (+), 5.87 eV for interstitial Nb (+) and 7.81 eV for S on Nb (+). Nb on K (+, spin 3/2) has 6 S at 2.90 to 2.96 Å and 6 K at 3.50 Å, where K had 6 S at 3.09 Å and 6 K at 3.46 Å.", "n-type limit: 1.51 eV, counted from the conduction-band bottom into the gap. With the Fermi level there, the K vacancy (−) costs nothing. This is in the growth that favours n-type doping most, with chemical potentials, counted from the elements at 0 K, of −0.69 eV for K, −0.05 eV for Nb and −2.42 eV for S, in equilibrium with solid K₂S from the Materials Project and solid KNb₆S₈ from the Materials Project.", "In that growth, with the Fermi level at the conduction-band bottom, the formation energies, in the order in which the acceptors would pin it, are −1.51 eV for the K vacancy (−), 0.14 eV for S on K (3−), 0.62 eV for S on K (2−, spin 1/2), 3.70 eV for K on Nb (4−), 1.87 eV for the S vacancy (2−, spin 1), 4.39 eV for Nb on K (4−), 3.32 eV for the Nb vacancy (3−), 3.42 eV for K on Nb (3−, spin 1/2), 3.60 eV for Nb on K (3−, spin 1/2), 2.90 eV for Nb on K (2−, spin 2), 3.15 eV for the Nb vacancy (2−, spin 1/2), 3.25 eV for K on Nb (2−, spin 1), 1.65 eV for the S vacancy (−, spin 1/2), 4.98 eV for Nb on S (3−), 5.57 eV for interstitial Nb (3−), 5.77 eV for K on S (3−), 4.53 eV for interstitial S (2−), 4.54 eV for Nb on S (2−, spin 1/2), 7.08 eV for S on Nb (3−), 2.41 eV for S on K (−), 5.28 eV for interstitial Nb (2−, spin 1/2), 2.69 eV for Nb on K (−, spin 5/2), 6.89 eV for S on Nb (2−, spin 1/2), 3.53 eV for the Nb vacancy (−, spin 1), 3.55 eV for K on Nb (−, spin 1/2), 4.55 eV for Nb on S (−, spin 1), 4.78 eV for interstitial S (−, spin 1/2), 4.99 eV for K on S (−, spin 1), 5.79 eV for interstitial Nb (−, spin 1) and 7.19 eV for S on Nb (−). Where a defect costs more at a greater charge, by these energies it never takes that charge with the Fermi level in the gap. Around the K vacancy (−), its 6 nearest S (at first 3.09 Å away) move by under 0.05 Å on average, and its 6 nearest K (at first 3.46 Å away) move about 0.15 Å inwards.", "The Nb vacancy (+), the S vacancy (2+), the S vacancy (+), interstitial Nb (3+), interstitial Nb (2+), interstitial S (2+), interstitial S (+), K on Nb (2+), K on Nb (+), K on S (3+), K on S (2+), Nb on K (2+), Nb on S (3+), Nb on S (2+), S on K (+), S on Nb (3+) and S on Nb (2+) are left out, since each doesn't hold that charge here, and takes electrons from the valence band or from distant atoms. The Nb vacancy (5−), the Nb vacancy (4−), the S vacancy (4−), the S vacancy (3−), interstitial S (4−), interstitial S (3−), K on S (2−), Nb on K (5−), S on Nb (5−), S on Nb (7−), S on Nb (4−) and S on Nb (6−) are left out, since each doesn't hold that charge here, and gives electrons to the conduction band or to distant atoms. Whether a defect holds a charge was tested only in PBEsol or r²SCAN, so a state that is left out might be held with the Fermi level between r²SCAN's band edge and HSE06's. The p-type limit lies beyond r²SCAN's own band edge, so such a state could pin the Fermi level sooner. A hole or an electron in a wide orbital that is made of a band's own states is taken to move with that band's edge from r²SCAN to HSE06. The formation energies above include that change, which is 0.16 eV for K on S (3−), 0.08 eV for Nb on K (2−, spin 2), 0.32 eV for Nb on K (4−), 0.16 eV for Nb on S (3−) and 0.44 eV for S on K (−). Far inside a band, a charge state that wasn't calculated can form first. So may one that the defect doesn't hold at the band's edge. Such a limit can therefore be too hopeful, by up to about 1 eV.", "Another form of this crystal is 5 meV per atom lower, so this one may be unstable to a distortion that this supercell can't hold.", "The remaining notes are on the crystal's structure and ground state.", "At its size, the gap in r²SCAN is typically 20 to 40% too narrow, by our tests, and can be under half the real one."]}, "run_times": {"this_property": ["Our DFT code, r²SCAN single point (8 atoms, 98 k-points): 5 s on 4 vCPUs (Intel Xeon).", "Our DFT code, HSE06 single point with band energies (8 atoms, 128 k-points, bands at 5 k-points): 59 s on 16 vCPUs (Intel Xeon).", "Our DFT code, r²SCAN single point with band energies (8 atoms, 162 k-points, bands at 4 k-points): 7 s on 4 vCPUs (Intel Xeon).", "Our DFT code, r²SCAN DFPT Γ-point phonons, permittivity and Born charges with their ground state (8 atoms, 162 k-points, further k-points of its own for the field's response): 16 s on 16 vCPUs (AMD EPYC).", "pydefect, finite-size charge corrections, 192 runs: 2 to 4 s each on 4 vCPUs, summing to 8.1 min.", "Its runs, timed or not, include those on the perfect crystal, and any on an element, but not those behind its hull of competing phases."]}}